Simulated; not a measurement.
{"formula": "Y3Ni6Ga2", "space_group": "Im-3m", "property": "surface energy and work function", "of": {"face": "(1 0 0)", "terminations": ["Y4Ni4, with 4 Ni at 1.46 Å beneath it as cut", "4 Ni, with Y at 0.37 Å beneath it as cut"]}, "method": {"name": "r²SCAN on a slab", "program": "dft", "known_error": "In our r²SCAN tests, work functions were 0.2 eV too low on average and up to 0.7 (37 faces of 16 crystals), and five elements' mean surface energies within 21% of measurement; compounds' are untested."}, "notes": ["The slab has no spin, so any moment that Ni would take up at the face is left out.", "The surface stress is rough: in our test on one face of a metal, it went from 0.8 to 1.9 N/m with the mesh and the thickness.", "The cut breaks 20.4 Y–Ni (2.76 to 2.99 Å), 15.3 Ni–Ni (2.56 to 2.92 Å), 10.2 Y–Ga (3.15 Å), 6.4 Y–Y (3.67 Å) and 5.1 Ni–Ga (2.45 Å) bonds per nm², for the two new faces together.", "The slab's two sides differ, so its energy and stress are their means, and any pair of numbers is in the order of the terminations.", "The slab is bare and stoichiometric. A learned potential (PET-OMat) chose its cut and starting positions, from which r²SCAN relaxed it, with its middle held. A reconstruction may have been missed, and no other thickness was tried."], "values": {"mean_surface_energy_J_per_m2": 1.63, "work_function_eV": [3.11, 3.63], "mean_tensile_surface_stress_averaged_over_directions_N_per_m": 1.2, "outer_atoms_move_out_from_slab_middle_A": [{"Y": -0.05, "Ni": -0.18}, {"Ni": -0.38}]}, "structure": {"cell": {"a": 8.85}, "sites": [["Y", "12e", 0.2929, 0, 0], ["Ni", "24h", 0, 0.3349, 0.3349], ["Ga", "8c", 0.25, 0.25, 0.25]], "relaxed_in": "r²SCAN", "starting_structure": "a calculated one from the Materials Project", "slab": {"atoms": 66, "thickness_A": 13.3, "surface_cell": {"a": 8.85, "b": 8.85, "gamma": 90.0}}}, "ground_state": {"method": "r²SCAN", "program": "dft", "energy_above_hull_meV_per_atom": 0, "magnetic_order": "none"}, "run_times": {"this_property": ["The learned potential PET-OMat, first guess at the structure, which DFT may not use (22 atoms): 10 s on 4 vCPUs (AMD EPYC).", "The learned potential PET-OMat, screening and relaxations of candidate slabs, 3 runs (at most 112 atoms): from 56 s (1 face) to 3.0 min (7 faces) on 16 vCPUs, summing to 4.9 min.", "r²SCAN relaxation in a fixed cell, 5 runs (cell with vacuum): from 1.9 min (44 atoms, 25 k-points, 5 steps) to 3.3 min (66 atoms, 15 k-points, 4 steps) on 16 vCPUs (Intel Xeon), summing to 13 min.", "r²SCAN single point, 3 runs: from 2.5 min (22 atoms, 735 k-points) to 4.3 min (44 atoms, 64 k-points, cell with vacuum) on 4 vCPUs, summing to 11 min.", "r²SCAN single point, 4 runs (66 atoms, cell with vacuum): from 1.8 min (49 k-points) to 6.8 min (40 k-points) on 16 vCPUs (Intel Xeon), summing to 17 min.", "r²SCAN single point (22 atoms, 720 k-points): 10 s on one H100 GPU.", "Together these used 10 vCPU-hours and 10 s of an H100.", "These runs were for 5 cuts of its faces together."]}}